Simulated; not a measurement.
{"formula": "AcCuSb2", "space_group": "P4/nmm", "property": "plasma frequency and Fermi velocity", "method": {"name": "r²SCAN+rVV10", "program": "The DFT code and BoltzTraP2 26.3.1", "known_error": "In our tests on 28 metals, its plasma frequencies missed the measured ones by 13% in the median and were mostly too high, most of all in the magnets Fe and FeSn, at 1.7 and 2.6 times the measured."}, "notes": ["BoltzTraP2 interpolated the bands from 1560 irreducible k-points. The sums over the Fermi surface are at 300 K, without spin–orbit coupling. The plasma frequency is Drude's, unscreened. All electrons are taken to have one mean free path λ, which isn't calculated. Correlations that make electrons heavier are left out."], "structure": {"origin_choice": 2, "cell": {"a": 4.426, "c": 10.855}, "sites": [["Ac", "2c", 0.25, 0.25, 0.2488], ["Cu", "2a", 0.75, 0.25, 0], ["Sb", "2b", 0.75, 0.25, 0.5], ["Sb", "2c", 0.25, 0.25, 0.8636]], "relaxed_in": "r²SCAN+rVV10", "starting_structure": "a calculated one from the Open Quantum Materials Database"}, "values": {"plasma_frequency_eV": 4.86, "rms_fermi_velocity_1e5_m_per_s": 8.51, "resistivity_times_mean_free_path_1e-16_ohm_m2": 23.3, "lowest_plasma_frequency_eV": 1.0, "highest_plasma_frequency_eV": 5.91, "resistivity_times_mean_free_path_along_best_axis_1e-16_ohm_m2": 16.2, "resistivity_times_mean_free_path_along_worst_axis_1e-16_ohm_m2": 186}, "ground_state": {"method": "r²SCAN+rVV10", "program": "dft", "energy_above_hull_meV_per_atom": 0, "magnetic_order": "none"}, "notes_on_the_results": {"notes": ["The plasma frequency is 5.91 eV in the ab plane and 1.00 along c, with a root mean square of 4.86. On their own k-mesh, these sums have 0.33 states per eV and atom at the Fermi level.", "The resistivity times λ is 16.2 × 10⁻¹⁶ Ω m² in the ab plane and 186 along c, with a harmonic mean of 23.3."]}, "run_times": {"this_property": ["r²SCAN+rVV10 single point with band energies (8 atoms, 200 k-points, bands at 50 k-points): 58 s on 4 vCPUs (Intel Xeon).", "r²SCAN+rVV10 single point with band energies, 8 runs (8 atoms, 200 k-points): from 21 s (bands at 105 k-points) to 89 s (bands at 637 k-points) on 16 vCPUs (Intel Xeon), summing to 6.1 min.", "BoltzTraP2, band interpolation and Boltzmann transport, 5 runs (8 atoms, 5 bands): from 5 s (50 irreducible k-points) to 16 s (1,560 irreducible k-points) on 4 vCPUs (AMD EPYC), summing to 40 s.", "Together these used 1.7 vCPU-hours."]}}